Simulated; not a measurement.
{"formula": "Ba3CrO6", "space_group": "Cmc2_1", "property": "Pockels effect", "method": {"name": "r²SCAN perturbation theory for χ⁽²⁾, the Raman tensors, the Born charges and the vibrations at Γ, in a clamped cell at 0 K and at low optical frequency", "program": "The DFT code, with our own scripts for combining those by Veithen, Gonze and Ghosez's formula", "known_error": "In our tests on three crystals whose gaps in r²SCAN are under 1.5 eV, CdSe's r was 0.9 times the measured one, GaAs's 1.4 times, and CuCl's had the wrong sign."}, "notes": ["r is in Voigt's notation, with x, y and z along a, b and c. Symmetry gives the entries that aren't listed, and all change sign in the inverted crystal.", "Each largest value is over all polarisations of the light and directions of the field. The field's sense, which isn't given, is the one that makes r positive, and its parts' signs follow that.", "A field E changes the refractive index n by −n³rE/2."], "values": {"largest_r_pm_per_V": 10.7, "largest_n3r_pm_per_V": 103, "largest_n3r_over_the_permittivity_along_the_field_pm_per_V": 7.06, "of_the_largest_r": {"light_polarised": "along c", "field": "along c", "electrons_part_pm_per_V": 7.62, "ions_part_pm_per_V": 3.1, "clamped_permittivity_along_the_field": 14.6, "vibrations_that_give_most": [{"frequency_cm-1": 154, "part_pm_per_V": 2.08, "kinetic_energy": "95% on Ba"}, {"frequency_cm-1": 302, "part_pm_per_V": 2.04, "kinetic_energy": "95% on O"}, {"frequency_cm-1": 57, "part_pm_per_V": 1.6, "kinetic_energy": "47% on Ba, 37% on O and 16% on Cr"}]}, "r_pm_per_V": {"r33": 10.7, "r51": -6.35, "r13": -6.23, "r42": -3.37, "r23": 0.54}, "electrons_parts_pm_per_V": {"r33": 7.62, "r51": -4.38, "r13": -5.1, "r42": -0.55, "r23": -0.69}, "ions_parts_pm_per_V": {"r33": 3.1, "r51": -1.97, "r13": -1.13, "r42": -2.82, "r23": 1.23}, "refractive_indices_for_light_polarised": {"along a": 1.968, "along b": 1.892, "along c": 2.125}}, "structure": {"cell": {"a": 10.083, "b": 12.743, "c": 6.285}, "sites": [["Ba", "4a", 0, 0.0964, 0], ["Ba", "8b", 0.206, 0.4017, 0.0157], ["Cr", "4a", 0, 0.3142, 0.5646], ["O", "4a", 0, 0.3038, 0.3037], ["O", "4a", 0, 0.4385, 0.6426], ["O", "8b", 0.1315, 0.2579, 0.6694], ["O", "8b", 0.1624, 0.0046, 0.2599]], "relaxed_in": "r²SCAN", "starting_structure": "a calculated one from the Alexandria database"}, "ground_state": {"method": "r²SCAN", "program": "dft", "energy_above_hull_meV_per_atom": 18, "magnetic_order": "none"}, "notes_on_the_results": {"notes": ["The electrons' response keeps r²SCAN's own gap, which is about 0.9 eV on its k-mesh, though a mesh can miss the band edges. The cell is clamped, as above its acoustic resonances, so the part that a piezoelectric strain adds is left out.", "The product n³r is largest for about the same light and field as r.", "The ratio of n³r to the clamped permittivity along the field is largest for about the same light and field as r.", "The remaining notes are on the crystal's structure and ground state.", "At its size, the gap in r²SCAN is typically 20 to 40% too narrow, by our tests, and can be under half the real one."]}, "run_times": {"this_property": ["r²SCAN DFPT Raman tensors and χ⁽²⁾ with their ground state (20 atoms, 36 k-points, further k-points of its own for the field's response): 2.5 min on 16 vCPUs (AMD EPYC).", "r²SCAN DFPT Γ-point phonons, permittivity and Born charges with their ground state (20 atoms, 54 k-points, further k-points of its own for the field's response): 1.8 min on 16 vCPUs (AMD EPYC).", "Together these used 69 vCPU-minutes."]}}